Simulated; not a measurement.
{"formula": "AgSO4·H2O", "space_group": "P-1", "property": "electric field gradients and quadrupole couplings", "method": {"name": "r²SCAN", "program": "dft", "known_error": "In our tests on 74 crystals, none a known magnet or with a U, 83 quadrupole couplings lay typically 10% from the measured ones, but small ones can be far off, and in four salts with nearly degenerate d orbitals Fe's Mössbauer splittings were mostly 1.6 to 3 times too large."}, "notes": ["The gradients are for atoms at rest. Vzz is the tensor's principal value of largest size. A coupling is the size of eQVzz/h, for the isotope's tabulated quadrupole moment Q (Stone, IAEA, INDC(NDS)-0833, 2021). A site's number counts its element's sites in the structure's order.", "The gradients are those of the magnetic state, whose order, uneven filling of the orbitals or slight distortion can give a site a gradient or an asymmetry that the structure's symmetry forbids. Where it makes a site's atoms differ, the largest is given. An NQR line leaves out the hyperfine field of that order, which would split it.", "Our tests had no ²H. Where water or a CH₃, NH₃ or NH₄ group turns, a measured coupling is an average, and can be far smaller.", "The remaining notes are on the crystal's structure and ground state.", "r²SCAN can choose the wrong magnetic order, or give one to a crystal that really has none."], "caution": "Some of these results are doubtful; see the notes after them.", "structure": {"cell": {"a": 5.141, "b": 5.402, "c": 7.912, "alpha": 106.43, "beta": 105.08, "gamma": 92.77}, "sites": [["Ag", "1a", 0, 0, 0], ["Ag", "1f", 0.5, 0, 0.5], ["H", "2i", 0.0048, 0.2592, 0.6795], ["H", "2i", 0.2035, 0.6201, 0.2207], ["S", "2i", 0.3826, 0.6801, 0.7664], ["O", "2i", 0.1455, 0.7886, 0.275], ["O", "2i", 0.2695, 0.4261, 0.631], ["O", "2i", 0.2762, 0.7226, 0.9282], ["O", "2i", 0.3149, 0.3171, 0.1724], ["O", "2i", 0.3177, 0.8994, 0.6904]], "relaxed_in": "r²SCAN", "starting_structure": "a calculated one from the Open Quantum Materials Database"}, "values": {"sites": {"Ag1": {"Vzz_1e21_V_per_m2": -10.2, "asymmetry": 0.29}, "Ag2": {"Vzz_1e21_V_per_m2": -6.9, "asymmetry": 0.32}, "H1": {"Vzz_1e21_V_per_m2": 3.26, "asymmetry": 0.1, "isotope": "2H", "quadrupole_coupling_size_MHz": 0.225, "highest_NQR_line_MHz": 0.175}, "H2": {"Vzz_1e21_V_per_m2": 3.21, "asymmetry": 0.1, "isotope": "2H", "quadrupole_coupling_size_MHz": 0.222, "highest_NQR_line_MHz": 0.172}, "S": {"Vzz_1e21_V_per_m2": -1.74, "asymmetry": 0.66, "isotope": "33S", "quadrupole_coupling_size_MHz": 2.93, "highest_NQR_line_MHz": 1.57}, "O1": {"Vzz_1e21_V_per_m2": -9.86, "asymmetry": 0.85, "Vzz_axis": "at 77° to the line to its nearest atom, an H", "isotope": "17O", "quadrupole_coupling_size_MHz": 6.1, "highest_NQR_line_MHz": 1.65}, "O2": {"Vzz_1e21_V_per_m2": 12.9, "asymmetry": 0.12, "Vzz_axis": "towards a neighbouring S", "isotope": "17O", "quadrupole_coupling_size_MHz": 7.99, "highest_NQR_line_MHz": 2.39}, "O3": {"Vzz_1e21_V_per_m2": 13.2, "asymmetry": 0.56, "Vzz_axis": "towards a neighbouring S", "isotope": "17O", "quadrupole_coupling_size_MHz": 8.19, "highest_NQR_line_MHz": 2.33}, "O4": {"Vzz_1e21_V_per_m2": 13.6, "asymmetry": 0.45, "Vzz_axis": "towards a neighbouring S", "isotope": "17O", "quadrupole_coupling_size_MHz": 8.4, "highest_NQR_line_MHz": 2.43}, "O5": {"Vzz_1e21_V_per_m2": 13.3, "asymmetry": 0.58, "Vzz_axis": "towards a neighbouring S", "isotope": "17O", "quadrupole_coupling_size_MHz": 8.21, "highest_NQR_line_MHz": 2.33}}}, "ground_state": {"method": "r²SCAN", "program": "dft", "energy_above_hull_meV_per_atom": 0, "magnetic_order": "antiferromagnetic"}, "notes_on_the_results": {"notes": ["By Löwdin's projections, O3's p orbital along the axis of Vzz holds 1.45 electrons, and the two across it 1.77 each on average; O4's p orbital along the axis of Vzz holds 1.45 electrons, and the two across it 1.78 each on average; O5's p orbital along the axis of Vzz holds 1.45 electrons, and the two across it 1.77 each on average. These counts move charge from anions to cations, so they compare only between sites with like neighbours, and to about 0.03 electron. In our tests such counts followed large changes of a gradient, but not always those of about 10%.", "Where the asymmetry is near 1, Vzz's sign and axis say little.", "The remaining notes are on the crystal's structure and ground state.", "Without a U, the gap in r²SCAN of a compound with moments on an open d shell can be several times too narrow."]}, "run_times": {"this_property": ["r²SCAN single point with electric field gradients (36 atoms, 120 k-points, spin-polarised): 79 s on 16 vCPUs (AMD EPYC).", "r²SCAN single point (36 atoms, 120 k-points, spin-polarised): 92 s on 16 vCPUs (AMD EPYC).", "Together these used 46 vCPU-minutes."]}}